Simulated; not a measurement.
{"formula": "AgCuGa2O4", "space_group": "P-6m2", "property": "point defect", "of": {"defect": "interstitial H"}, "method": {"name": "HSE06 supercell at one k-point, with the atoms held where r²SCAN left them after a search in PBEsol, and corrected for its size", "program": "VASP 6.6.1, with our DFT code for the band gap and the permittivities, and pydefect 0.10.1 for the correction", "known_error": "Hydrogen's levels were 0.09 eV from measured ones on average in eight semiconductors."}, "notes": ["Charges from +1 to −1 were calculated, in a supercell of 96 atoms whose images lie 10.3 Å apart. There, at one mean-value k-point, away from Γ, VASP relaxed 13 defect structures with PBEsol, and then, with r²SCAN, the best at each charge that the defect held. A relaxation stops, often at its first step in the second functional, once it is predicted to gain under 4 meV more in the first or 8 meV in the second, and that gain is counted. One that runs out of steps may have up to 50 meV left. The size correction (after Kumagai and Oba) uses a static permittivity of 7.6 to 11.6 by axis.", "Only its likeliest places were calculated, so a lower one may have been missed. Only the nearest neighbours are listed, so longer bonds may be left out.", "The remaining notes are on the crystal's structure and ground state.", "r²SCAN binds monovalent Cu in oxides too weakly against divalent Cu and the metal, by about 0.1 eV for each Cu atom in our test against measurement. So it makes Cu₂O unstable against CuO and Cu, though the real one is stable.", "r²SCAN puts Cu's and Ag's filled d levels too high, so such a compound's gap is typically 0.8 to 1.5 eV too narrow, and can close."], "caution": "Some of these results are doubtful; see the notes after them.", "structure": {"cell": {"a": 2.976, "c": 11.924}, "sites": [["Ag", "1a", 0, 0, 0], ["Cu", "1d", "1/3", "2/3", 0.5], ["Ga", "2i", "2/3", "1/3", 0.2605], ["O", "2g", 0, 0, 0.1763], ["O", "2h", "1/3", "2/3", 0.3449]], "relaxed_in": "r²SCAN", "starting_structure": "a calculated one from the Open Quantum Materials Database"}, "values": {"host_band_gap_eV": 1.64, "stable_charges": null, "transition_levels": [{"charges": "+1/-1", "above_valence_band_eV": null, "below_conduction_band_eV": null}]}, "ground_state": {"method": "r²SCAN", "program": "our DFT code", "energy_above_hull_meV_per_atom": 31, "magnetic_order": "none"}, "notes_on_the_results": {"notes": ["VASP then ran HSE06 on two of the defect's structures and on the perfect cell, with the atoms held. Those are the states that were stable in r²SCAN or might become so, and the hybrid hasn't tested any other charge. The valence-band top is the perfect cell's highest level, moved by r²SCAN's step from its k-point to the true top, and the gap of 1.6 eV is HSE06's by our DFT code.", "As the Fermi level rises through the gap, the defect's charge seems to go from +1 to −1. (+1/−1) isn't settled: at a charge of 0, the search for a trapped electron found only one that has at most a quarter of its orbital on any one atom, and whose depth this method can't give. Such a carrier can still be a small polaron that one atom shares with its neighbours. By r²SCAN or r²SCAN+rVV10, with the self-interaction taken out, most that we examined had over two thirds of their orbital on seven atoms. Whatever that state's energy, the charges +1 and −1 cross 1.21 eV above the valence-band top and 0.44 eV below the conduction-band bottom, so the donor level is at least that deep. The charge of −1 may not be stable at all, since the state at a charge of 0 may lie lower.", "Counting from the valence-band top, the study from r²SCAN's energies, in the same gap, has (+1/−1) unsettled at 1.57 eV. Not all of that study's levels are settled.", "At a charge of +1, it has 3 Cu at 1.70 Å. At a charge of −1, it has 3 Ag at 1.84 Å."]}, "run_times": {"this_property": ["Our DFT code, r²SCAN single point (8 atoms, 128 k-points): 8 s on 4 vCPUs (AMD EPYC).", "Our DFT code, HSE06 single point with band energies (8 atoms, 243 k-points, bands at 4 k-points): 70 s on 16 vCPUs (AMD EPYC).", "Our DFT code, r²SCAN single point with band energies (8 atoms, 300 k-points, bands at 4 k-points): 6 s on 4 vCPUs (AMD EPYC).", "Our DFT code, r²SCAN DFPT Γ-point phonons, permittivity and Born charges with their ground state (8 atoms, 363 k-points, further k-points of its own for the field's response): 34 s on 16 vCPUs (AMD EPYC).", "pydefect, finite-size charge corrections, 19 runs: 2 to 4 s each on 4 vCPUs, summing to 53 s.", "Its runs, timed or not, include those on the perfect crystal, and the semilocal search for the defect's structures."]}}